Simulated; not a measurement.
{"formula": "RbGdSe2", "space_group": "R-3m", "property": "surface energy and band edges", "of": {"face": "(1 0 -1 1)", "termination": "half a plane of Rb, with Se at 0.85 Å beneath it as cut"}, "method": {"name": "r²SCAN+rVV10 on a slab, with HSE06 for the band edges that are marked so", "program": "dft", "known_error": "Magnets with a gap are untested, and on ten faces of other crystals ionisation energies were on average 0.8 eV too low in r²SCAN and 0.4 eV off in HSE06, and up to 1.7 and 1.1 too low."}, "notes": ["The slab was started in the crystal's magnetic order, and no other was tried at the face.", "The moments are sizes, for each element's outermost atoms, however deep those lie. Each is within a sphere whose radius is about 0.4 of its atom's shortest bond, so a change in that bond at the face changes the value by that alone.", "The cut leaves half of one plane on each side, and a face that ends in a whole plane can have very different values.", "The cut breaks 8.9 Rb–Se (3.41 Å) and 5.9 Gd–Se (2.91 Å) bonds per nm², for the two new faces together.", "The slab's atoms weren't shaken in DFT, so any distortion that orders the orbitals at the face may have been missed. In our tests with a U on six faces whose ions have a choice of orbitals, shaking lowered two surface energies, by 12 and 23%.", "The slab is bare and stoichiometric. A learned potential (PET-OMat, with Tb for Gd) chose its cut and starting positions, from which r²SCAN+rVV10 relaxed it, with its middle held. A reconstruction may have been missed.", "The remaining notes are on the crystal's structure and ground state.", "The gap in r²SCAN+rVV10 is typically 20 to 30% too narrow, by our tests.", "r²SCAN+rVV10 can choose the wrong magnetic order, or give one to a crystal that really has none."], "values": {"surface_energy_J_per_m2": 0.62, "ionisation_energy_eV": 4.45, "electron_affinity_eV": 2.17, "ionisation_energy_hse06_eV": 4.71, "electron_affinity_hse06_eV": 1.97, "gap_at_face_eV": 2.28, "tensile_surface_stress_averaged_over_directions_N_per_m": 0.4, "outer_atoms_move_out_from_slab_middle_A": {"Rb": 0.17}, "moment_within_spheres_of_topmost_atoms_μB": {"Gd": 6.98}, "their_moment_within_spheres_in_the_crystal_μB": {"Gd": 6.99}}, "structure": {"cell": {"a": 4.242, "c": 23.685}, "sites": [["Rb", "3a", 0, 0, 0], ["Gd", "3b", 0, 0, 0.5], ["Se", "6c", 0, 0, 0.233]], "relaxed_in": "r²SCAN+rVV10", "starting_structure": "a measured one from the Crystallography Open Database", "slab": {"atoms": 48, "thickness_A": 21.8, "surface_cell": {"a": 8.27, "b": 8.48, "gamma": 75.1}}}, "ground_state": {"method": "r²SCAN+rVV10", "program": "dft", "energy_above_hull_meV_per_atom": 0, "magnetic_order": "antiferromagnetic"}, "run_times": {"this_property": ["The learned potential PET-OMat, first guess at the structure, which DFT may not use (8 atoms): 9 s on 4 vCPUs (AMD EPYC).", "The learned potential PET-OMat, screening and relaxations of candidate slabs, 3 runs (at most 96 atoms): from 27 s (1 face) to 2.2 min (13 faces) on 16 vCPUs (AMD EPYC), summing to 3.4 min.", "r²SCAN+rVV10 relaxation in a fixed cell, 6 runs (spin-polarised, cell with vacuum): from 43 s (32 atoms, 4 k-points, 4 steps) to 1.9 min (48 atoms, 4 k-points, 4 steps) on 16 vCPUs (Intel Xeon), summing to 8.5 min.", "r²SCAN+rVV10 single point, 11 runs (spin-polarised): from 12 s (16 atoms, 36 k-points) to 2.1 min (48 atoms, 9 k-points, cell with vacuum) on 16 vCPUs, summing to 10 min.", "r²SCAN+rVV10 single point (8 atoms, 48 k-points, spin-polarised): 33 s on 4 vCPUs (Intel Xeon).", "r²SCAN+rVV10 single point with band energies, 3 runs (48 atoms, spin-polarised, cell with vacuum): from 2.9 min to 5.3 min (both of those: 9 k-points, bands at 20 k-points) on 16 vCPUs (Intel Xeon), summing to 12 min.", "r²SCAN+rVV10 single point with band energies (8 atoms, 36 k-points, bands at 1 k-point, spin-polarised): 19 s on 4 vCPUs (Intel Xeon).", "HSE06 single point with band energies (8 atoms, 36 k-points, bands at 1 k-point, spin-polarised): 41 s on 16 vCPUs (Intel Xeon).", "PBEsol+U single point (8 atoms, 12 k-points, spin-polarised): 6 s on 4 vCPUs (AMD EPYC).", "HSE06 single point (8 atoms, 36 k-points, spin-polarised): 88 s on 16 vCPUs (AMD EPYC).", "HSE06 single point, 3 runs (32 atoms, 4 k-points, spin-polarised, cell with vacuum): 2.2 to 3.3 min each on 16 vCPUs (Intel Xeon), summing to 8.7 min.", "Together these used 12 vCPU-hours.", "These runs were for 3 cuts of its faces together."]}}